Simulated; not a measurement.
{"formula": "AgIrF5", "space_group": "C2/c", "property": "magnetic ground state among collinear orders", "method": {"name": "r²SCAN", "program": "The DFT code, and the DFT code for spin–orbit coupling, in r²SCAN's locally collinear form", "known_error": "On insulators without a U in our tests, it told rightly whether a magnet has a net moment or is an antiferromagnet in 124 of 135, missed measured ordered moments by 0.4 μB on average, and gave an order to 9 of 22 that really have none. Its competing phases and elements may have used any of our builds. Put on one zero, their energies agreed within 0.13 meV per atom in nine of ten, but about one magnetic run in fifty ended in another state."}, "notes": ["The moments are spins alone, and a site's is that within a sphere whose radius is about 0.4 of its atom's shortest bond. That holds only a third to three quarters of a 4d or 5d ion's spin.", "A label such as F2 counts that element's sites, in the structure's order.", "The values with spin–orbit coupling rest on a further run, with no atom moved and the spins started along c. All the others leave it out.", "The magnetic orders were compared without spin–orbit coupling, which is strong on Ir, and can change which is lowest."], "caution": "Some of these results are doubtful; see the notes after them.", "structure": {"cell": {"a": 8.687, "b": 6.869, "c": 7.46, "beta": 109.7}, "sites": [["Ag", "4e", 0, 0.478, 0.25], ["Ir", "4a", 0, 0, 0], ["F", "4e", 0, 0.1065, 0.25], ["F", "8f", 0.0686, 0.2631, 0.9772], ["F", "8f", 0.2217, 0.0839, 0.6223]], "relaxed_in": "r²SCAN", "starting_structure": "a calculated one from the Alexandria database"}, "values": {"magnetic_order": "antiferromagnetic", "kind_of_order_is_decided_in_this_method": true, "net_moment_μB_per_formula_unit": 0.0, "site_moments_μB": {"Ir": [0.47, -0.47], "F2": [0.06, -0.06], "F3": [0.07, -0.07]}, "with_spin_orbit": {"sizes_of_spin_moments_μB": {"Ir": 0.32}, "net_spin_moment_μB_per_formula_unit": 0.21}, "without_it_on_the_same_k_points": {"sizes_of_spin_moments_μB": {"Ir": 0.47}, "net_spin_moment_μB_per_formula_unit": 0.0}, "list_of_orders": [{"order": "spins opposed in half of the Ir–Ir pairs at 3.73 Å and half at 5.54 Å", "energy_meV_per_magnetic_atom": -1.8}, {"order": "spins opposed in none of the Ir–Ir pairs at 3.73 Å and all at 5.54 Å", "energy_meV_per_magnetic_atom": -1.8}, {"order": "the ground state's order (spins opposed in all of the Ir–Ir pairs at 3.73 Å and none at 5.54 Å)", "energy_meV_per_magnetic_atom": -1.8}, {"order": "spins opposed in half of the Ir–Ir pairs at 3.73 Å and all at 5.54 Å", "energy_meV_per_magnetic_atom": -1.2}, {"order": "parallel spins", "energy_meV_per_magnetic_atom": 0}]}, "ground_state": {"method": "r²SCAN", "program": "The DFT code, and the DFT code for spin–orbit coupling, in r²SCAN's locally collinear form", "energy_above_hull_meV_per_atom": 22}, "notes_on_the_results": {"notes": ["By their coarse meshes of k-points, the list's energies can be several meV off.", "The crystal lies 22 meV per atom above another structure of this formula, one built by analogy with a form of AgGeF₅, in space group C2/c too but with its atoms arranged differently.", "Spins are opposed in all of the Ir–Ir pairs at 3.73 Å. The spins form alternating (001) layers, 3.5 Å apart.", "This is the lowest state found from eight collinear starts. The list's distances and energies, per Ir, are from rougher runs with fewer k-points, on the structure relaxed from parallel spins. With the full k-points, and relaxed only where that promised a gain, this state lies 1.8 meV per Ir below parallel spins. Relaxing this order promised next to no gain, so its structure is the one to which the parallel start relaxed. The list leaves out further states, from −0.9 up.", "Without a U, the gap in r²SCAN of a compound with moments on an open d shell can be several times too narrow.", "The two runs' gaps are 0.64 eV with the coupling and 0.64 eV without it, and the gap that is given adds that change to the ground state's own. With the coupling, single spins ended up to 18° from their starting order and axis, so its changes include that.", "With spin–orbit coupling, Ir's spin density can point many ways within each atom, and r²SCAN has no unique form for that. The run with it takes the locally collinear form, which follows the spin's direction at each point. The gap and Ir's spin can depend strongly on that choice, and on the code. The projected form, which is the DFT code's default and takes only the spin along one axis, tends to give narrower gaps, and the multicollinear form wider ones. None is known to be the most accurate.", "The integral of the spin density's size, whatever its direction, is 1.04 μB per formula unit with the coupling and 1.04 without it."]}}